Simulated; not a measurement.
{"formula": "Nb3Cr3C", "space_group": "Fd-3m", "property": "surface energy and work function", "of": {"face": "(1 1 0)", "terminations": ["2 Nb, with CrC at 0.47 Å beneath it as cut", "Cr, with Nb2Cr3C at 1.27 Å beneath it as cut"]}, "method": {"name": "r²SCAN on a slab", "program": "dft", "known_error": "In our r²SCAN tests, work functions were 0.2 eV too low on average and up to 0.7 (37 faces of 16 crystals), and five elements' mean surface energies within 21% of measurement; compounds' are untested."}, "notes": ["The slab has no spin, so any moment that Cr would take up at the face is left out.", "The surface stress is rough: in our test on one face of a metal, it went from 0.8 to 1.9 N/m with the mesh and the thickness.", "The cut breaks 27.8 Nb–Cr (2.80 to 2.93 Å), 21.4 Nb–Nb (3.02 to 3.13 Å), 6.4 Cr–Cr (2.46 Å) and 6.4 Nb–C (2.18 Å) bonds per nm², for the two new faces together.", "The slab's two sides differ, so its energy and stress are their means, and any pair of numbers is in the order of the terminations.", "The slab is bare and stoichiometric. A learned potential (PET-OMat) chose its cut and starting positions, from which r²SCAN relaxed it, with its middle held. A reconstruction may have been missed, and no other thickness was tried.", "The remaining notes are on the crystal's structure and ground state.", "r²SCAN puts the magnetic metals Cr, Fe and Co too low in energy beside many of their compounds, so one that has been made can seem unstable, most of all where that element is among its competing phases."], "values": {"mean_surface_energy_J_per_m2": 3.08, "work_function_eV": [3.81, 3.78], "mean_tensile_surface_stress_averaged_over_directions_N_per_m": 2.2, "outer_atoms_move_out_from_slab_middle_A": [{"Nb": -0.17}, {"Cr": -0.07}]}, "structure": {"origin_choice": 2, "cell": {"a": 11.498}, "sites": [["Nb", "48f", 0.4326, 0.125, 0.125], ["Cr", "16c", 0, 0, 0], ["Cr", "32e", 0.2034, 0.2034, 0.2034], ["C", "16d", 0.5, 0.5, 0.5]], "relaxed_in": "r²SCAN", "starting_structure": "a calculated one from the Materials Project", "slab": {"atoms": 84, "thickness_A": 12.2, "surface_cell": {"a": 8.13, "b": 11.5, "gamma": 90.0}}}, "ground_state": {"method": "r²SCAN", "program": "dft", "energy_above_hull_meV_per_atom": 139, "magnetic_order": "none"}, "notes_on_the_results": {"notes": ["Another cut of this face gives 3.12 J/m², as the mean of its two sides."]}, "run_times": {"this_property": ["The learned potential PET-OMat, first guess at the structure, which DFT may not use (28 atoms): 7 s on 4 vCPUs (AMD EPYC).", "The learned potential PET-OMat, screening and relaxations of candidate slabs, 4 runs: from 71 s to 3.6 min (both of those: at most 112 atoms, 1 face) on 16 vCPUs, summing to 9.5 min.", "r²SCAN relaxation in a fixed cell (56 atoms, 25 k-points, cell with vacuum, 8 steps): 4.2 min on 4 vCPUs (AMD EPYC 9R45).", "r²SCAN relaxation in a fixed cell (84 atoms, 20 k-points, cell with vacuum, 10 steps): 3.6 min on 16 vCPUs (AMD EPYC).", "r²SCAN single point, 2 runs (cell with vacuum): 51 s (56 atoms, 49 k-points) and 91 s (84 atoms, 35 k-points) on 16 vCPUs (AMD EPYC).", "r²SCAN single point, 2 runs (28 atoms): 2.5 min (490 k-points) and 5.0 min (560 k-points) on 4 vCPUs.", "r²SCAN relaxation in a fixed cell, 4 runs (cell with vacuum): from 1.7 min (56 atoms, 25 k-points, 7 steps) to 7.6 min (84 atoms, 20 k-points, 11 steps) on 16 vCPUs (AMD EPYC), summing to 13 min.", "r²SCAN single point, 5 runs: from 75 s (56 atoms, 49 k-points, cell with vacuum) to 2.9 min (84 atoms, 35 k-points, cell with vacuum) on 16 vCPUs (AMD EPYC), summing to 8.6 min.", "Together these used 11 vCPU-hours.", "These runs were for 6 cuts of its faces together."]}}